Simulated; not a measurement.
{"formula": "CdP4", "space_group": "P2_1/c", "property": "relaxed structure and ground state", "method": {"name": "RPBE", "program": "dft", "in_general": "The crystal is relaxed with density functional theory in a plane-wave PAW code, using RPBE, a GGA functional, with spin. DFT starts from a learned potential's guess (PET-MAD or PET-OMat) where that lies near the starting structure, and from the starting structure too where the guess goes far. A few collinear magnetic orders are tried wherever a moment survives, and the relaxation keeps the starting symmetry unless such an order lowers it. All this is at 0 K, for perfectly ordered crystals, without zero-point energy, spin–orbit coupling, a Hubbard U or long-range dispersion forces."}, "structure": {"cell": {"a": 5.405, "b": 5.27, "c": 7.793, "beta": 99.46}, "sites": [["Cd", "2a", 0, 0, 0], ["P", "4e", 0.2646, 0.2148, 0.7505], ["P", "4e", 0.4011, 0.598, 0.1014]], "relaxed_in": "RPBE", "starting_structure": "a measured one from the Crystallography Open Database", "before_relaxation": {"space_group": "P2_1/c", "cell": {"a": 5.27, "b": 5.19, "c": 7.66, "beta": 99.47}, "sites": [["Cd", "2a", 0, 0, 0], ["P", "4e", 0.259, 0.205, 0.75], ["P", "4e", 0.398, 0.603, 0.097]]}}, "values": {"volume_Å3_per_atom": 21.9, "density_g_per_cm3": 3.58, "formation_energy_eV_per_atom": -0.078, "band_gap_eV": 0.7, "least_direct_gap_eV": 0.87, "magnetic_order": "none"}, "measured": ["Measured at an unlisted temperature: a = 5.270 Å, b = 5.190 Å, c = 7.660 Å and β = 99.47° (Krebs et al., Zeitschrift für anorganische und allgemeine Chemie 285, 15, 1956; COD 1537549). The relaxed volume is 6.0% larger. In the measured cell, the relaxed fractional coordinates put every atom within 0.06 Å of its measured place."], "notes_on_the_results": {"notes": ["Relaxed CdP₄: space group P2_1/c, 10 atoms in the primitive cell, 21.90 Å³ per atom, 3.58 g/cm³", "Neighbours: Cd has 6 P (2 at 2.68, 2 at 2.83 and 2 at 3.04 Å) [CdP₆ octahedron, uneven bonds, angles 86 to 94°]. P1 has 2 P at 2.21 Å (107° apart) and 2 Cd at 2.68 and 2.83 Å. P2 has 3 P (2 at 2.21 and 1 at 2.29 Å) and 1 Cd at 3.04 Å.", "Formation energy: −0.078 eV per atom, from hcp Cd (space group P6_3/mmc) and black P (space group Cmce; measured enthalpies usually start from red P or else from white P, which lies higher).", "Magnetism: no moments survive from a start with parallel spins.", "Band gap (RPBE): 0.70 eV, indirect, from Γ to a point near k = (0.16, 0.01, −0.28). At their nearest, the two edges' k-points lie 0.27 Å⁻¹ apart. The least direct gap is 0.87 eV, at a point near k = (0.03, 0, −0.01). Here k is in the reciprocal axes of the conventional cell."]}, "run_times": {"this_calculation": ["RPBE single point, 3 runs (10 atoms): from 7 s (192 k-points) to 12 s (200 k-points) on 4 vCPUs, summing to 30 s.", "RPBE relaxation (10 atoms, 90 k-points, 6 steps): 39 s on 4 vCPUs (Intel Xeon).", "RPBE single point with band energies (10 atoms, 96 k-points, bands at 185 k-points): 3 s on 16 vCPUs (AMD EPYC).", "RPBE single point with band energies, 4 runs (10 atoms, 96 k-points): from 5 s (bands at 10 k-points) to 7 s (bands at 40 k-points) on 4 vCPUs (AMD EPYC), summing to 24 s.", "Together these used 7.0 vCPU-minutes."]}}